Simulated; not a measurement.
{"film": "amorphous Ga–Zn oxide (Ga:Zn = 1:2)", "defect": "an oxygen vacancy", "method": "Plane-wave PAW DFT in VASP 6.6.1, with the potentials In_d, Ga_d_GW, Zn, O and H, at 450 eV, in a periodic amorphous cell of about 72 metal atoms, made self-consistent at the one k-point (¼, ¼, ¼). Each run begins with a rough one in PBEsol, which in a charged cell gives a BRMIX warning, as it starts from neutral atoms. Every run is a single point at a structure that r²SCAN relaxed in our DFT code, in a cell that a learned potential had quenched. A defect's structure is a minimum from a search about one site. It needn't be the lowest there, nor its charge the stable one. The cell has one defect for about 100 O, and a uniform background cancels any charge. Its O are matched to the perfect film's by the least movement, which also names any vacant site, and a distance from the defect is from the nearest of that site and its H. r²SCAN and LAK are meta-GGAs, and HSE06 is a screened hybrid. A shift is a core electron's binding energy, as XPS sees it, less its element's mean in the perfect cell. An initial-state shift has no hole, and is that of the depth of r²SCAN's 1s level, for the metals too. A shift with the hole comes from the cost in total energy of taking an electron from one atom's O 1s, In 3d, Ga 2p or Zn 2p shell and out of the cell, while the valence electrons relax, without spin, and the atoms and the other core electrons are held. That cost less the 1s level's depth is set against its mean over eight O, or two atoms of that metal, drawn at random from the perfect cell, and the difference is added to the initial-state shift. A defect's cell is aligned with the perfect one on the levels of the half of the atoms that lie furthest from the defect. The atoms described are any hydroxyl's O, the nearest metal to any H on metal and, where electrons are trapped, the nearby metal or pair of metals whose spheres gain most s electrons in r²SCAN. Beside an H, those must also match the metals that hold the electrons in our DFT code. If that leaves no O or no metal, the most changed one is added, which is that within 4 Å whose 1s level the defect moves most, up or down. In, Ga and Zn count as bonded to O within 2.65, 2.35 and 2.5 Å, and to H within 2.45, 2.2 and 2.25, and H to O within 1.3.", "film's_making": "The film is modelled by 7 cubic, periodic and stoichiometric cells of 156 atoms, with no surface and no hydrogen of their own. A learned potential cooled each from a melt, at 30 K/ps from 1,900 to 700 K, at no pressure. Most compositions were cooled more slowly, but those like this one then tend to crystallise. 1 more of this film's cells was dropped for beginning to crystallise. r²SCAN relaxed the cells to zero pressure, though a cube keeps a shear stress of about 1 GPa, and aged them: it put a vacancy (neutral, and +2) or a proton at each O, or a hydride beside each metal atom, relaxed, undid that and relaxed again, and kept any form that was over 0.04 eV lower with no O–O or metal–metal bond. A wider search can still find lower ones. A sputtered or ALD film isn't made so, and its structure may differ.", "known_errors": "An initial-state shift can have the wrong sign beside a defect: in our first 450 or so defects, r²SCAN's hole added 0.4 to 1.0 eV at a hydroxyl, and took 0.3 to 1.0 eV from a metal with trapped electrons, 0.2 ± 0.1 from a hydride's metal and 0.1 ± 0.2 from an O beside a vacancy. Beside a charged defect that was alone, with no free carriers, the shifts would be roughly 0.2 eV higher for each positive charge and lower for each negative one, which can be 100% of them, and that isn't added. The few drawn atoms leave the zero of the shifts with a hole unsure by about 0.04 eV, or 8% of a shift of 0.5 eV. In five defects' cells, a cutoff of 600 eV or four k-points moved r²SCAN's shifts by at most 0.01 eV, or 2% of their mean size. Between gases, such shifts were within about 5% of those of PySCF with all electrons, though each metal had only two or three gases. No larger cell was tried, and no second code has repeated a film.", "lab_check": "Against hydroxyls' measured O 1s shifts in eight crystalline hydroxides and oxyhydroxides, r²SCAN's were 14% (0.16 eV) off on average, mostly too small, which passes our bar of 25%. LAK's and HSE06's were 12% off. In amorphous InGaZnO₄, ZnGa₂O₄ and ZnAl₂O₄, seven separations of O 1s from a metal's line, less the same in that metal's own oxide, were 92% (0.23 eV) off in r²SCAN, which misses that bar, though the sources themselves scatter by 0.1 to 0.3 eV. The shifts of metal–metal bonds in GaSe and InSe had the right sign and were 33% too small, but are too few for a test. No shift at a vacancy or a hydride was checked.", "series": "XPS shifts: oxygen vacancies in amorphous Ga–Zn oxide (Ga:Zn = 1:2)", "cell": {"name": "cell 7, site 122, from a later search", "atoms_with_no_defect": "Ga24 Zn48 O84", "side_Å": 12.62, "film's_density_g/cm³": 5.14}, "charge": "+2", "metals_about_the_vacant_site_in_the_perfect_film": "Zn3", "atoms_within_4_Å_of_the_defect_or_described_below,_by_their_numbers_in_this_cell,_xyz_in_Å": "the vacant site: 0.00 0.00 0.00; Zn 40: 1.15 -0.07 -1.35; Zn 65: -1.23 1.35 0.30; O 93: 1.76 -0.61 0.48; O 87: -0.65 0.65 1.93; O 95: 1.11 1.85 -0.78; O 130: -2.75 0.64 -0.69; Ga 18: 1.41 -1.94 1.78; O 109: -0.38 -2.22 2.06; Ga 20: -1.56 -0.86 2.48; O 108: -1.83 -1.88 -1.62; Ga 15: 2.50 1.92 0.46; Zn 59: 0.90 0.88 3.00; O 139: 0.05 0.01 -3.30; O 126: -1.16 3.21 -0.02; Zn 68: -3.11 -1.43 -0.30; O 142: -3.12 -0.98 1.53; Ga 2: 0.17 3.45 -1.23; O 141: 2.24 1.94 2.24; O 96: 2.52 -0.70 -2.65; Zn 35: -1.75 -0.78 -3.21; Zn 32: 3.71 -1.21 0.46", "about_this_form": ["The perfect film here is a lower form of the cell, to which the search for this defect led, though the drawn atoms are the first form's.", "The film doesn't go back once this defect is undone, so its changes include a lasting rearrangement."], "atoms": [{"line": "O 1s of atom 130", "is": "the most changed O within 4 Å", "neighbours_(and_how_many_O_each_metal_has)": "Zn at 1.91 Å (4 O), Zn at 1.96 Å (3 O), Zn at 2.00 Å (4 O), Zn at 2.14 Å (4 O)", "from_the_defect_Å": 2.91, "in_the_perfect_film": "Zn at 1.89 Å (4 O), Zn at 2.02 Å (4 O), Zn at 2.07 Å (4 O), Zn at 2.16 Å (4 O)", "moved_from_there_Å": 0.5, "initial-state_shift_in_r²SCAN_eV": 0.23, "of_which_the_change_from_the_perfect_film_eV": 1.0, "shift_with_the_hole_eV": {"r²SCAN": 0.09, "LAK": 0.09, "HSE06": 0.08}}, {"line": "Zn 2p of atom 68", "is": "the most changed metal within 4 Å", "neighbours": "O at 1.89, 1.89, 2.13 and 2.14 Å; nearest metal Zn at 2.73 Å", "from_the_defect_Å": 3.43, "in_the_perfect_film": "O at 1.88, 1.91, 1.92 and 2.16 Å; nearest metal Zn at 2.76 Å", "moved_from_there_Å": 1.55, "initial-state_shift_in_r²SCAN_eV": 0.38, "of_which_the_change_from_the_perfect_film_eV": 1.18, "shift_with_the_hole_eV": {"r²SCAN": 0.3, "LAK": 0.28, "HSE06": 0.31}}], "other_atoms_within_4_Å": {"columns": "the atom (and its neighbours), its distance from the defect in Å, its initial-state shift in r²SCAN, and the change in that from the perfect film, in eV", "rows": ["Zn 40 (4 O) 1.77 0.87 0.96", "Zn 65 (3 O, was 4 O) 1.85 0.62 0.90", "O 93 (GaZn2) 1.92 -0.14 0.55", "O 87 (GaZn2, was GaZn3) 2.14 -0.06 0.39", "O 95 (Ga2Zn) 2.29 0.64 0.44", "Ga 18 (4 O) 2.99 0.28 0.43", "O 109 (Ga2Zn) 3.05 0.29 0.18", "Ga 20 (4 O) 3.06 -0.21 0.17", "O 108 (GaZn2) 3.08 0.15 0.76", "Ga 15 (4 O) 3.19 0.19 -0.04", "Zn 59 (3 O, was 4 O) 3.26 0.49 0.80", "O 139 (GaZn3) 3.30 0.68 0.25", "O 126 (Ga2Zn) 3.42 0.12 -0.16", "O 142 (GaZn3, was GaZn2) 3.61 -0.37 0.30", "Ga 2 (4 O) 3.67 0.45 0.02", "O 141 (GaZn2, was GaZn3) 3.71 -0.05 -0.24", "O 96 (GaZn3) 3.72 0.56 0.20", "Zn 35 (4 O) 3.74 0.79 0.80", "Zn 32 (5 O) 3.93 0.40 0.16"]}, "initial-state_shifts_in_r²SCAN_of_the_cell's_83_O": {"mean_change_from_the_perfect_film_of_the_11_within_4_Å_eV": 0.33, "greatest_eV": {"here": 0.92, "at_the_same_sites_in_the_perfect_film": 1.0}, "number_over_+0.8_eV": {"here": 3, "at_the_same_sites_in_the_perfect_film": 1}}, "rough_addition_to_the_shifts_beside_the_defect_if_it_were_alone,_with_no_background_or_free_carriers,_as_a_point_charge_in_the_film's_calculated_static_permittivity_eV": 0.5, "mean_seconds_for_one_hole_on_16_vCPUs,_with_the_last_two_starting_from_r²SCAN's_orbitals": {"the start in PBEsol": 228, "r²SCAN": 278, "LAK": 296, "HSE06": 2284}, "run_times": ["r²SCAN ground state, with core levels and field gradients, in VASP, 2 runs (155 to 156 atoms): 343 to 371 s each on 16 vCPUs (AMD EPYC).", "single points with a core hole in r²SCAN, then LAK, then HSE06, in VASP, 2 runs (155 atoms): 3,053 to 3,123 s each on 16 vCPUs (AMD EPYC, Intel Xeon).", "LAK ground state, with core levels and field gradients, in VASP (155 atoms): 495 s on 16 vCPUs (AMD EPYC).", "HSE06 ground state, with core levels and field gradients, in VASP (155 atoms): 2,751 s on 16 vCPUs (AMD EPYC)."]}